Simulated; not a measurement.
{"formula": "Am2CrGa6", "space_group": "Fm-3m", "property": "orbital make-up of the electronic states", "method": {"name": "r²SCAN, with Löwdin's projections of the states", "program": "our DFT code", "known_error": "In our tests on 61 crystals, our DFT code and VASP agreed within 0.05 eV on a centre and 1 point on a share nine times in ten, but another choice of orbitals often changes a share by 10 to 60% of itself, and typically moves a centre by 0.1 eV, or by 0.3 for an early metal's d and 0.7 for a metal's p."}, "notes": ["Our DFT code projects the states on free atoms' orbitals, made orthogonal by Löwdin's method, and our own script averages over energy, so counts and shares are approximate.", "A shell's centre is the mean energy of the middle 80% of its filled states, over all its element's atoms, and its marks are the means around their 10% and 90% points. Its count includes its share of the bonds, so a formally empty shell has one too.", "Energies are from the Fermi level, and states are counted down to −12 eV, or −17 for Am 6d, Cr 3d, Ga 4s and Ga 4p. A shell may have gaps between its marks, so its centre is a mean and needn't be a level. Weight in a distant band can pull a mark far out, and the centre too.", "In reality the 5f states of Am are much changed by spin–orbit coupling and by correlation, which are left out, so their figures are only a rough guide.", "Densities of states are of both spins, and are converged to about 5%, except beside narrow peaks and in dips. Those at the Fermi level are averaged over about 0.1 eV, so beside a steep edge they take in its tail.", "The rest of the states lies in shells that aren't named, such as most elements' outer s, or in no orbital, as between the atoms. Most metals' empty p shells aren't projected on, so their neighbours' counts and shares take in part of that weight.", "The d shell of Am is wide enough to take in part of the neighbours' states, so its weight in the filled states and at the Fermi level can be too high.", "The remaining notes are on the crystal's structure and ground state.", "Nearly all the compounds of Am from which the hull is built are copies of like elements' compounds, so a missing competing phase is likelier than usual.", "r²SCAN puts the magnetic metals Cr, Fe and Co too low in energy beside many of their compounds, so one that has been made can seem unstable, most of all where that element is among its competing phases.", "A partly filled 5f shell has several states in r²SCAN, and a calculation can end in one that is up to 0.1 eV per atom above the lowest, with another gap and another ranking of the magnetic orders. In our tests, r²SCAN's volumes for metals with moments on americium ran from 4 to 15% too large. In our tests against measurement, r²SCAN bound trivalent americium too weakly, by about 0.8 eV for each Am atom, and tetravalent by 0.4. So it can make americium divalent where it really isn't.", "The ground state's moments on americium are the spins alone, without the orbital moments that spin–orbit coupling brings. In trivalent americium, the usual kind, the orbital moment cancels the spin, so americium may really have no moment.", "DFT can miss strong correlation in the 5f bands of americium, so the real states at the Fermi level may be quite different.", "r²SCAN can give a metal moments that are too large, or that the real one lacks, and can choose the wrong order."], "structure": {"cell": {"a": 8.907}, "sites": [["Am", "8c", 0.25, 0.25, 0.25], ["Cr", "4a", 0, 0, 0], ["Ga", "24e", 0.2887, 0, 0]], "relaxed_in": "r²SCAN", "starting_structure": "a calculated one, made by putting other elements into a structure from the Materials Project or the Crystallography Open Database, with its cell estimated from like compounds, by learned potentials and a fit to DFT's volumes"}, "values": {"filled_shells": {"Am 6d": {"electrons_per_atom": 2.3, "centre_eV": -2.93, "lower_mark_eV": -7.3, "upper_mark_eV": -0.5}, "Am 5f": {"electrons_per_atom": 6.6, "centre_eV": -0.69, "lower_mark_eV": -1.1, "upper_mark_eV": -0.4}, "Cr 3d": {"electrons_per_atom": 4.9, "centre_eV": -1.95, "lower_mark_eV": -3.4, "upper_mark_eV": -0.7}, "Ga 4s": {"electrons_per_atom": 1.0, "centre_eV": -6.01, "lower_mark_eV": -9.8, "upper_mark_eV": -2.9}, "Ga 4p": {"electrons_per_atom": 2.0, "centre_eV": -2.76, "lower_mark_eV": -7.5, "upper_mark_eV": -0.6}}, "states_at_the_fermi_level_per_eV_per_atom": 0.42, "mean_states_per_eV_per_atom_in_ranges_from_the_fermi_level": {"−1.5 to 0 eV": 1.46, "−0.3 to 0 eV": 0.62, "0 to 0.3 eV": 0.46, "0 to 1.5 eV": 0.36}, "shares_at_the_fermi_level_percent": {"Am 5f": 31, "Ga 4p": 30, "Am 6d": 16, "Cr 3d": 15, "Ga 4s": 5, "the rest": 2}, "states_at_the_fermi_level_per_eV_per_atom_of_its_element": {"Am 6d": 0.31, "Am 5f": 0.59, "Cr 3d": 0.58, "Ga 4s": 0.034, "Ga 4p": 0.19}}, "ground_state": {"method": "r²SCAN", "program": "our DFT code", "energy_above_hull_meV_per_atom": 9, "magnetic_order": "ferrimagnetic"}, "notes_on_the_results": {"notes": ["Within 1.5 eV of the Fermi level the density of states, per eV and atom and averaged over about 0.1 eV, is highest (3.53) at −0.65 eV. It stays above half of that from −0.93 to −0.48 eV. Within 1.5 eV of the Fermi level it is lowest (0.26) at +1.10 eV.", "The remaining notes are on the crystal's structure and ground state.", "Spin–orbit coupling takes the ground state's density of states at the Fermi level from 0.42 to 0.51 per eV per atom."]}, "run_times": {"this_property": ["Our DFT code, r²SCAN single point with density of states (9 atoms, 7×7×7 k-mesh, 13×13×13 k-mesh for the density of states, spin-polarised): 30 s on 16 vCPUs (Intel Xeon)."]}}